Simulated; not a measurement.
{"formula": "La2O3", "space_group": "P-3m1", "property": "point defect", "of": {"defect": "Ti on La's site"}, "method": {"name": "r²SCAN supercell at one k-point, searched from several starting structures in PBEsol, relaxed in VASP, given its energies by single points in our DFT code, corrected for its size, and set against HSE06's band edges, with VASP's changes of energy in a larger supercell of 120 atoms", "program": "VASP 6.6.1 for the supercells' structures, with our DFT code for their energies, our DFT code for the band edges and the permittivity, and pydefect 0.10.1 for the correction", "known_error": "Twenty-nine levels of Ti to Cu, nearly all in tetrahedral semiconductors, were 0.2 eV from measured ones on average, but both in gaps of over 3.5 eV were 0.8 too high; formation energies were 0.5 eV off for Schottky and Frenkel pairs, nearly all in halides, and a like calculation of neutral oxygen vacancies was 0.8 eV off; those tests had no larger supercell. This method failed a later check on 3d metals on a host atom's site, though it would have passed without the cases in Ge. It missed 8 of 35 measured levels, and we allowed at most a fifth. With each missed one put at a band edge, it was off by 19% of the gap on average, and a guess of mid-gap by 23%. That leaves out 10 more, which it hadn't been run for. Of the 19 in hosts other than Ge it missed 1, and was off by 10%, against that guess's 24%. All those tests but the oxygen vacancies' had VASP's energies for the supercells, and not our DFT code's. The cells weren't relaxed again in our DFT code, which would usually change the energies only slightly. A capture's relaxation and emission peak are more sensitive to that."}, "notes": ["Charges from +2 to −3 were calculated, in a supercell of 60 atoms whose images lie 10.0 Å apart. There, at one mean-value k-point, away from Γ, VASP relaxed 29 defect structures with PBEsol, and then, with r²SCAN, the best at each charge that the defect held. A relaxation stops, often at its first step in the second functional, once it is predicted to gain under 4 meV more in the first or 8 meV in the second, and that gain is counted. One that runs out of steps may have up to 50 meV left. The size correction (after Kumagai and Oba) uses a static permittivity of 26 to 27 by axis.", "The remaining notes are on the crystal's structure and ground state.", "The gap in r²SCAN is typically 20 to 30% too narrow, by our tests."], "caution": "Some of these results are doubtful; see the notes after them.", "values": {"host_band_gap_eV": 5.29, "stable_charges": [1, 0, -1, -2, -3], "transition_levels": [{"charges": "+1/0", "above_valence_band_eV": 4.3, "below_conduction_band_eV": 0.99}, {"charges": "0/-1", "above_valence_band_eV": 4.63, "below_conduction_band_eV": 0.66}, {"charges": "-1/-2", "above_valence_band_eV": 4.79, "below_conduction_band_eV": 0.49}, {"charges": "-2/-3", "above_valence_band_eV": 5.13, "below_conduction_band_eV": 0.16}], "formation_energy_with_fermi_level_at_valence_band_top_eV": {"+1": -2.68, "0": 1.62, "-1": 6.26, "-2": 11.05, "-3": 16.18}, "formation_energy_with_fermi_level_in_mid_gap_eV": -0.03, "growth_for_these_energies": {"favours_the_defect": "most", "chemical_potentials_from_elements_at_0_K_eV": {"Ti": -0.26, "La": -1.07}, "in_equilibrium_with": ["solid LaTiO₃ from the Materials Project"]}, "unpaired_electrons": {"+1": 0, "0": 1, "-1": null, "-2": 1, "-3": null}, "capture_of_a_carrier": {"charge_before": 0, "captures": "hole", "zero_phonon_line_eV": 4.3, "relaxation_energy_eV": 1.28, "mean_phonon_energy_meV": 67, "huang_rhys_factor": 19.1, "classical_barrier_to_nonradiative_capture_eV": 1.79, "emission_peak_if_radiative_eV": 3.02, "emission_width_at_300_K_eV": 0.74}}, "structure": {"cell": {"a": 3.935, "c": 6.126}, "sites": [["La", "2d", "1/3", "2/3", 0.2461], ["O", "1a", 0, 0, 0], ["O", "2d", "1/3", "2/3", 0.6461]], "relaxed_in": "r²SCAN", "starting_structure": "a calculated one from the Materials Project"}, "ground_state": {"method": "r²SCAN", "program": "our DFT code", "energy_above_hull_meV_per_atom": 0, "magnetic_order": "none"}, "notes_on_the_results": {"notes": ["Aligned by the mean electrostatic potential, HSE06's valence-band top lies 0.69 eV below r²SCAN's, and its conduction-band bottom 0.36 eV above r²SCAN's, whose gap is 4.24 eV with the supercell's settings. Unless it is said below, a deep level stays put while those edges move, so its depth changes by that edge's shift.", "The formation energies and levels are from single points in our DFT code with r²SCAN, at the same k-point, on the structures that VASP relaxed: the perfect cell's and the defect's at charges of +1, 0, −1, −2 and −3. The elements' energies are our DFT code's too, as the chemical potentials are. The structures, the spins, the orbitals that decide which states count, the changes in the larger supercell and the relaxation that follows a capture are VASP's. So are r²SCAN's own gap and band edges above, and the energy by which the perfect crystal traps a carrier, which therefore compares only roughly with the energies here.", "With r²SCAN, VASP also relaxed the states that are stable or nearly so in a larger supercell, of 120 atoms whose images lie 13.6 Å apart, and corrected them likewise. That changed their energies by −0.02 eV at +1, +0.02 eV at 0, +0.05 eV at −1, +0.04 eV at −2 and +0.24 eV at −3. The results include those changes, while the structures, the relaxation that follows a capture and any other state's energy are the first cell's. Counting from the valence-band top, the first cell alone gave (+1/0) at 4.26 eV; (0/−1) at 4.61 eV; (−1/−2) at 4.80 eV; (−2/−3) at 4.93 eV. A still larger cell might move (−2/−3) by up to as much again, either way.", "At a charge of +1, it has 4 O at 1.84 Å, where La had 7 O at 2.37 to 2.73 Å (of which 3 O are now 3.51 Å away), and lies 0.7 Å off the site. At a charge of 0, with one unpaired electron and 90% of the atoms' spin on one Ti, it has 4 O at 1.90 to 2.03 Å, where La had 7 O at 2.37 to 2.73 Å (of which 3 O are now 3.33 to 3.43 Å away), and lies 0.6 Å off the site. At a charge of −1, it has 4 O at 1.94 to 2.03 Å, where La had 7 O at 2.37 to 2.73 Å (of which 3 O are now 3.33 to 3.72 Å away), and lies 0.9 Å off the site. At a charge of −2, with one unpaired electron and 80% of the atoms' spin on one Ti, it has 4 O at 1.95 to 2.25 Å, where La had 7 O at 2.37 to 2.73 Å (of which 3 O are now 3.31 to 3.69 Å away), and lies 0.9 Å off the site. At a charge of −3, it has 3 O at 1.91 to 1.97 Å, where La had 7 O at 2.37 to 2.73 Å (of which 4 O are now 3.25 to 3.54 Å away), and lies 0.5 Å off the site, and one O atom has moved 1.3 Å away from the defect's site.", "At a charge of 0 the defect can capture a hole from the valence-band top, which frees 4.30 eV. The atoms then move, by 2.6 amu^½ Å in mass-weighted distance, and give 1.28 eV to phonons, so the emission peaks at 3.02 eV. Of that relaxation, 0.36 eV is the correction for the cell's size, mostly for the ions' polarisation beyond it. The motion and its forces are only those within the cell. By the forces that set off that motion, the phonons' mean energy is 67 meV, and so the Huang–Rhys factor is 19. That makes the band 0.69 eV wide at half its height in the cold, and 0.74 eV at 300 K. The two states' parabolas cross 1.8 eV up, which is the classical barrier to capture without light. Any error in HSE06's gap passes into these energies. Stiff modes rule the phonons' mean energy, so the Huang–Rhys factor is a lower bound. This isn't the light of a transition within Ti's own d or f shells, which wasn't calculated. The hole is taken from its band's edge, though by this method it first traps itself in this crystal, by 0.50 eV, which would lower the zero-phonon line by as much. In our tests in GaN, this method's emission peaks were 0.15 to 0.9 eV too low.", "Where Ti has a partly filled d or f shell, its levels are less sure, since r²SCAN misplaces such a shell. The spin isn't settled, since in the first supercell, with two unpaired electrons the charge of −1 lies only about 0.15 eV higher than with none; and with two unpaired electrons the charge of −3 lies only about 0.03 eV higher than with none. Much of the conduction-band bottom lies on La, whose 4f levels r²SCAN misplaces, so the defect's levels are less sure than usual. That near the conduction-band bottom, and at so high a charge, (−2/−3) may not lie in the gap at all, given the error of the correction for the cell's size.", "O₂ is taken as no richer than at 1000 K and 1 bar, and all else is at 0 K. With the Fermi level less than 2.68 eV above the valence-band top its energy is below zero, so it would form until it had pushed the Fermi level back.", "The level (−2/−3) lies inside r²SCAN's own conduction band, and would leave the gap if it moved with that edge to HSE06's. The charge −1 is stable by only 0.08 eV, which is within this method's error, so it may not be stable at all. Each charge's spin was chosen at a k-point that splits degenerate levels, and in PBEsol unless another came close there, so a higher one may be the true one. Only the nearest neighbours are listed, so longer bonds may be left out. HSE06 often makes so wide a gap too narrow, by a few tenths of an eV or, in the widest, by over 2 eV, so levels may lie further from one edge or both than is given, and one just inside the true gap may be missed. The edges' error also passes into the formation energies of charged states, and of those with a shallow or localised carrier."]}, "run_times": {"this_property": ["Our DFT code, r²SCAN single point, 7 runs: from 5 s (5 atoms, 144 k-points) to 2.1 min (60 atoms, 1 k-point, spin-polarised, charged cell) on 4 vCPUs, summing to 9.0 min.", "Our DFT code, HSE06 single point with band energies (5 atoms, 75 k-points, bands at 7 k-points): 27 s on 16 vCPUs (AMD EPYC).", "Our DFT code, r²SCAN single point with band energies (5 atoms, 288 k-points, bands at 4 k-points): 5 s on 4 vCPUs (AMD EPYC).", "Our DFT code, r²SCAN DFPT Γ-point phonons, permittivity and Born charges with their ground state (5 atoms, 144 k-points, further k-points of its own for the field's response): 17 s on 4 vCPUs (AMD EPYC).", "pydefect, finite-size charge corrections, 39 runs: 2 to 4 s each on 4 vCPUs, summing to 1.9 min.", "Its runs, timed or not, include those on the perfect crystal, and any on an element, but not those behind its hull of competing phases."]}}